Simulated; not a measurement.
{"formula": "Au2O(SeO3)2", "space_group": "Pba2", "property": "point defect", "of": {"defect": "C on O's site", "site": ["O", "2a", 0, 0, 0.6879]}, "method": {"name": "r²SCAN+rVV10 supercell at one k-point, searched from several starting structures in PBEsol, corrected for its size, and set against HSE06's band edges", "program": "VASP 6.6.1, with our DFT code for the band edges and the permittivity, and pydefect 0.10.1 for the correction", "known_error": "Twenty-four acceptors' levels were 0.26 eV from measured ones on average, and mostly too deep; formation energies were 0.5 eV off for Schottky and Frenkel pairs, nearly all in halides, and a like calculation of neutral oxygen vacancies was 0.8 eV off."}, "notes": ["The remaining notes are on the crystal's structure and ground state.", "In our tests on compounds of Rh, Ir, Pd, Pt or Au with oxygen or a halogen, the gap in r²SCAN+rVV10 was typically 30 to 50% narrower than HSE06's, which may itself be too wide."], "caution": "Some of these results are doubtful; see the notes after them.", "structure": {"cell": {"a": 6.911, "b": 11.419, "c": 3.977}, "sites": [["Au", "4c", 0.1927, 0.0645, 0], ["Se", "4c", 0.1059, 0.3271, 0.2644], ["O", "2a", 0, 0, 0.6879], ["O", "4c", 0.0324, 0.2107, 0.0148], ["O", "4c", 0.1223, 0.6247, 0.3614], ["O", "4c", 0.1587, 0.4173, 0.9298]], "relaxed_in": "r²SCAN+rVV10", "starting_structure": "a calculated one from the Materials Project"}, "values": {"host_band_gap_eV": 3.0, "stable_charges": [0], "further_charges_may_be_stable": true, "transition_levels": [], "formation_energy_with_fermi_level_at_valence_band_top_eV": {"0": 4.26, "-1": 7.46, "-2": 11.08}, "formation_energy_with_fermi_level_in_mid_gap_eV": 4.26, "growth_for_these_energies": {"chemical_potentials_from_elements_at_0_K_eV": {"C": -3.57, "O": -0.29}, "in_equilibrium_with": ["elemental Au", "solid Au₂O₃ from the Materials Project", "solid CO₂ from the Materials Project"]}}, "ground_state": {"method": "r²SCAN+rVV10", "program": "our DFT code", "energy_above_hull_meV_per_atom": 5, "magnetic_order": "none"}, "notes_on_the_results": {"notes": ["Charges from 0 to −2 were calculated, in a supercell of 88 atoms whose images lie 10.5 Å apart. There, at one mean-value k-point, away from Γ, VASP relaxed eleven defect structures with PBEsol, and then, with r²SCAN+rVV10, the best at each charge that the defect held. A relaxation stops, often at its first step in the second functional, once it is predicted to gain under 4 meV more in the first or 8 meV in the second, and that gain is counted. One that runs out of steps may have up to 50 meV left. The size correction (after Kumagai and Oba) uses a static permittivity of 4.3 to 9.6 by axis. Of three sites it is on the one that is lowest at a charge of −2, by 0.74 and 1.02 eV in PBEsol. Its other charges were started only there, and on another site its levels may differ. Of the four sites that O has, only three were calculated.", "Aligned by the mean electrostatic potential, HSE06's valence-band top lies 0.88 eV below r²SCAN+rVV10's, and its conduction-band bottom 0.48 eV above r²SCAN+rVV10's, whose gap is 1.64 eV with the supercell's settings. These values leave out spin–orbit coupling, which widens the ground state's gap by 0.03 eV. Unless it is said below, a deep level stays put while those edges move, so its depth changes by that edge's shift.", "The defect is neutral at every Fermi level, with no level in the gap. No negative state was found to be stable in the gap (though the crossing (0/−1) lies only 0.20 eV inside the conduction band).", "At a charge of 0, it has 1 O at 1.18 Å and 2 Au at 1.98 Å, where O had 2 Au at 1.96 Å, and lies 0.7 Å off the site, and one O atom has moved 2.5 Å towards the defect's site.", "By these energies the crystal can't form from O₂ at 1000 K and 1 bar (−1.10 eV for O), so, of the growths that its competing phases allow, the one that needs the least of that gas is taken, whether or not it is the best. These energies put the crystal 5 meV per atom above its competing phases of other formulas, which is within the functional's error, so it is taken as level with them, which narrows the chemical potentials' range or fixes them.", "No run was made at a positive charge, since the search stops where PBEsol shows no level of the defect's own for more holes, so such a state isn't ruled out.", "At a charge of −1 and −2, where it isn't stable, the last carriers may be the band's own, which only so small a cell holds near the defect. Only the nearest neighbours are listed, so longer bonds may be left out. HSE06 often makes so wide a gap too narrow, by a few tenths of an eV or, in the widest, by over 2 eV, so levels may lie further from one edge or both than is given, and one just inside the true gap may be missed. The edges' error also passes into the formation energies of charged states, and of those with a shallow or localised carrier."]}, "run_times": {"this_property": ["Our DFT code, r²SCAN single point, 2 runs (22 atoms): 20 s (30 k-points) and 49 s (120 k-points) on 4 vCPUs (AMD EPYC).", "Our DFT code, r²SCAN single point with band energies (22 atoms, 30 k-points, bands at 72 k-points): 19 s on 16 vCPUs (AMD EPYC).", "Our DFT code, r²SCAN single point with band energies, 3 runs (22 atoms): from 22 s (30 k-points, bands at 8 k-points) to 32 s (30 k-points, bands at 26 k-points) on 4 vCPUs (AMD EPYC), summing to 81 s.", "Our DFT code, HSE06 single point with band energies (22 atoms, 30 k-points, bands at 2 k-points): 1.9 min on 16 vCPUs (AMD EPYC).", "Our DFT code, r²SCAN DFPT Γ-point phonons, permittivity and Born charges with their ground state (22 atoms, 48 k-points, further k-points of its own for the field's response): 12 min on 4 vCPUs (Intel Xeon Platinum 8124M).", "pydefect, finite-size charge corrections, 10 runs: 2 to 3 s each on 4 vCPUs (AMD EPYC), summing to 24 s.", "Its runs, timed or not, include those on the perfect crystal, and any on an element, but not those behind its hull of competing phases."]}}